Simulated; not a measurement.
{"formula": "Ca2Ge", "space_group": "Pnma", "property": "relaxed structure and ground state", "method": {"name": "r²SCAN0", "program": "dft", "in_general": "The crystal is relaxed with density functional theory in a plane-wave PAW code, using r²SCAN0, a hybrid of r²SCAN with a quarter of exact exchange, with spin. DFT starts from a learned potential's guess (PET-MAD or PET-OMat) where that lies near the starting structure, and from the starting structure too where the guess goes far. A few collinear magnetic orders are tried wherever a moment survives, and the relaxation keeps the starting symmetry unless such an order lowers it. All this is at 0 K, for perfectly ordered crystals, without zero-point energy, spin–orbit coupling, a Hubbard U or long-range dispersion forces. Here r²SCAN relaxes each crystal first and searches its magnetic orders. r²SCAN0 then relaxes it again on a coarser k-mesh, and its energy is corrected to the usual mesh by the change that r²SCAN shows between the two. In HSE06, where we tested it, that leaves an error of about 2 meV per atom in an insulator, and up to 20 in a metal. Where both functionals give a crystal no moments and a gap of over 0.15 eV, and r²SCAN shows that the coarser mesh displaces its structure, that is corrected in the same way.", "caveats": ["This is the usual orthorhombic Ca₂Ge. A hexagonal structure has also been reported, whose bonds are implausible."]}, "structure": {"cell": {"a": 7.683, "b": 4.832, "c": 9.013}, "sites": [["Ca", "4c", 0.0187, 0.25, 0.1765], ["Ca", "4c", 0.1528, 0.25, 0.5749], ["Ge", "4c", 0.2544, 0.25, 0.8959]], "relaxed_in": "r²SCAN0", "starting_structure": "a calculated one from the Materials Project", "before_relaxation": {"space_group": "Pnma", "cell": {"a": 7.649, "b": 4.851, "c": 9.014}, "sites": [["Ca", "4c", 0.0182, 0.25, 0.1783], ["Ca", "4c", 0.1544, 0.25, 0.5762], ["Ge", "4c", 0.2535, 0.25, 0.8978]]}}, "values": {"volume_Å3_per_atom": 27.89, "density_g_per_cm3": 3.03, "formation_energy_eV_per_atom": -0.729, "band_gap_eV": 1.53, "least_direct_gap_eV": 1.53, "magnetic_order": "none"}, "notes_on_the_results": {"notes": ["Relaxed Ca₂Ge: space group Pnma, 12 atoms in the primitive cell, 27.89 Å³ per atom, 3.03 g/cm³", "Neighbours: Ca1 has 5 Ge (1 at 3.11, 2 at 3.27 and 2 at 3.58 Å) and 6 Ca (2 at 3.55, 3 at 3.61 and 1 at 3.74 Å). Ca2 has 4 Ge (2 at 2.99, 1 at 3.00 and 1 at 3.07 Å) and 8 Ca at 3.55 to 3.74 Å. Ge has 9 Ca at 2.99 to 3.58 Å.", "Formation energy: −0.729 eV per atom, from fcc Ca (space group Fm-3m) and Ge (space group Fd-3m).", "Magnetism: no moments.", "r²SCAN had relaxed the crystal to 27.79 Å³ per atom.", "Band gap (r²SCAN0): 1.53 eV, direct, at Γ. On this structure r²SCAN's gap is 0.63 eV, and direct."]}, "run_times": {"this_calculation": ["r²SCAN single point, 4 runs (12 atoms): from 11 s (45 k-points) to 22 s (128 k-points) on 4 vCPUs (Intel Xeon), summing to 68 s.", "r²SCAN relaxation (12 atoms, 60 k-points, 5 steps): 12 s on 16 vCPUs (Intel Xeon).", "r²SCAN0 relaxation (12 atoms, 45 k-points, 3 steps): 66 s on 16 vCPUs (Intel Xeon).", "r²SCAN single point with band energies (12 atoms, 72 k-points, bands at 87 k-points): 11 s on 16 vCPUs (AMD EPYC).", "r²SCAN single point with band energies (12 atoms, 72 k-points, bands at 4 k-points): 11 s on 4 vCPUs (Intel Xeon).", "r²SCAN0 single point (12 atoms, 54 k-points): 29 s on 16 vCPUs (Intel Xeon).", "r²SCAN0 single point with band energies (12 atoms, 54 k-points, bands at 3 k-points): 35 s on 16 vCPUs (AMD EPYC).", "Together these used 46 vCPU-minutes."]}}